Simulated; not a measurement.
{"material": "amorphous B₀.₆P₀.₄O₁.₉ on monolayer WSe₂", "family": "amorphous insulators on monolayer channels", "design": {"channel": "WSe2", "host": "B", "guest": "P", "share": 0.4, "nitrogen": 0}, "what": "one periodic stack of amorphous B₀.₆P₀.₄O₁.₉ and monolayer WSe₂, with two interfaces", "formula": "W12B30H8O99P20Se24", "method": "A stack is periodic, with one perfect trigonal prismatic sheet of 12 formula units between the two faces of a film of the insulator. The film was melted and quenched alone by the learned potential PET-MAD, with every mass set to 25 u, and four hydrogens on each face, which extra anions balance (two H₂O in an oxide). Restraints kept it within 21 Å, the anions apart, and each hydrogen on an anion near its face. That potential, with D3's dispersion, laid the sheet on the film and set the stack's height. Then r²SCAN+rVV10 relaxed its atoms for up to about eight steps at Γ, and r²SCAN at one other k-point lined up the sheet and the film's middle by the potentials at their atoms. The insulator's edges are medians over 6 cells of the glass alone, which PET-MAD quenched and r²SCAN relaxed. They are from PBE0 with 1/ε∞ of exact exchange, in one snapshot of PET-MAD's zero-point and 300 K vibrations. The sheet is cut from the 2H crystal, as r²SCAN+rVV10 relaxes that. Its edges are the free sheet's in HSE06, each moved as spin–orbit coupling moves r²SCAN's. The code is our DFT code, but for the crystal, the spin–orbit shifts and the glass's ε∞, which are VASP's.", "check_against_measurements": {"summary": "This method failed its check, against 20 barriers for holes by photoemission on MoS₂ and WS₂ of one or more layers. A change of insulator was 1.31 eV off (root mean square), where 0.5 was allowed and predicting no change gives 1.28. The values were 1.0 eV off, and the worst, one each of TiO₂ and ZnO, 2.5 eV. Three changes of channel on silica were 0.95 eV off, against 0.57. Six conduction edges by internal photoemission were from 0.4 eV too low to 1.4 eV too high. These figures are from before hydrogen was tethered to the anions in the melt. The channel's gap, which the barrier for electrons subtracts, is unchecked, as are the density, the permittivity and the bonds.", "properties": {}}, "caveats": ["The barriers rest on the dipoles of the film's faces, which the potential and the assumed amount of hydrogen set, and the standard errors leave that out. The potential feels no long-range field, and nothing keeps a film unpolarised. So a stack's barriers are for the film's middle, between faces whose own can differ by 2 eV. An insulator that is grown on a sheet may meet it quite differently, and its screening of the sheet's gap isn't included.", "A stack has a gap if r²SCAN gives it over 0.3 eV at its one k-point. The others are averaged in, and the mean is unsound if they are the majority.", "By our own rule, a cell is partly crystallised if its cations' strongest Bragg peak is over half a perfect crystal's. Glassy ones have 0.15 to 0.4 of it, and some lie between.", "The hybrid's gaps of these glasses can miss those of real films by about 2 eV either way. Silica's is 9.9 eV against a measured 8.9 (Afanas'ev and Stesmans, 2000).", "The quick quench leaves defects in some films, such as molecules of water, or silicon with under four anions."], "this_stack": {"electron_barrier_ev": 2.266, "hole_barrier_ev": 5.844, "r2scan_gap_at_one_k_point_ev": 2.3}, "mean_of_all_stacks": {"electron_barrier_ev": 2.695, "hole_barrier_ev": 5.42, "percent_with_a_gap": 75.0}, "partly_crystallised": false, "strongest_bragg_peak_of_the_cations": 0.181, "closest_pair_across_without_hydrogen": {"atoms": "Se–O", "angstrom": 2.97}, "hydrogens_on_no_anion": 0, "oxygens_with_two_or_more_hydrogens": 1, "quench_ps": 14.4, "structure_from_learned_potential": {"lattice_angstrom": [[11.424, 0.0, 0.0], [-5.712, 9.894, 0.0], [0.0, 0.0, 27.093]], "sites_fractional": [["W", 0.1672, 0.6715, 0.0653], ["Se", 0.8349, 0.338, 0.0046], ["Se", 0.834, 0.3387, 0.1275], ["W", 0.3344, 0.0047, 0.0657], ["Se", 0.0005, 0.6717, 0.0042], ["Se", 0.0013, 0.6713, 0.1272], ["W", 0.1682, 0.1714, 0.0667], ["Se", 0.8346, 0.8384, 0.0045], ["Se", 0.8336, 0.8372, 0.1274], ["W", 0.3345, 0.5055, 0.0657], ["Se", 0.0015, 0.1717, 0.0061], ["Se", 0.0011, 0.1717, 0.1279], ["W", 0.5008, 0.8392, 0.0644], ["Se", 0.1671, 0.5039, 0.0044], ["Se", 0.1685, 0.5061, 0.1272], ["W", 0.5016, 0.3382, 0.0663], ["Se", 0.1674, 0.0051, 0.0049], ["Se", 0.1679, 0.004, 0.1275], ["W", 0.6678, 0.6718, 0.0655], ["Se", 0.3346, 0.3378, 0.0054], ["Se", 0.3354, 0.3399, 0.1275], ["W", 0.8342, 0.0045, 0.0662], ["Se", 0.5012, 0.6712, 0.0037], ["Se", 0.5009, 0.674, 0.1256], ["W", 0.6678, 0.1718, 0.0659], ["Se", 0.3334, 0.8387, 0.0034], ["Se", 0.3346, 0.8374, 0.1263], ["W", 0.8346, 0.505, 0.0658], ["Se", 0.5015, 0.1718, 0.0047], ["Se", 0.5008, 0.1711, 0.1274], ["W", 0.0008, 0.8377, 0.066], ["Se", 0.6676, 0.5044, 0.0045], ["Se", 0.6679, 0.5057, 0.1272], ["W", 0.001, 0.3388, 0.0665], ["Se", 0.6696, 0.0064, 0.0041], ["Se", 0.6664, 0.004, 0.1269], ["O", 0.5075, 0.8772, 0.7855], ["O", 0.5087, 0.9479, 0.5022], ["O", 0.9042, 0.5681, 0.563], ["P", 0.5585, 0.4454, 0.8406], ["P", 0.0572, 0.143, 0.8822], ["O", 0.8051, 0.7532, 0.6905], ["O", 0.0212, 0.8624, 0.3241], ["B", 0.847, 0.4424, 0.535], ["O", 0.2092, 0.1926, 0.8996], ["B", 0.1901, 0.307, 0.4924], ["O", 0.0881, 0.5919, 0.6208], ["O", 0.2885, 0.2508, 0.6402], ["O", 0.1749, 0.8007, 0.4224], ["O", 0.3563, 0.5635, 0.4181], ["O", 0.1285, 0.2259, 0.2981], ["O", 0.3643, 0.0912, 0.8938], ["B", 0.3664, 0.6541, 0.7099], ["P", 0.5225, 0.0408, 0.4633], ["P", 0.7471, 0.1527, 0.6933], ["P", 0.1004, 0.9477, 0.7324], ["O", 0.7932, 0.031, 0.8209], ["O", 0.2858, 0.8708, 0.7883], ["O", 0.6023, 0.1951, 0.4701], ["B", 0.6676, 0.0112, 0.3858], ["P", 0.9502, 0.5883, 0.617], ["O", 0.0916, 0.3436, 0.4989], ["O", 0.5812, 0.6303, 0.3823], ["B", 0.8533, 0.2509, 0.3116], ["B", 0.5652, 0.0183, 0.768], ["O", 0.5781, 0.8667, 0.6361], ["B", 0.894, 0.0141, 0.4005], ["O", 0.6348, 0.6503, 0.7514], ["P", 0.465, 0.4177, 0.5109], ["O", 0.4691, 0.0445, 0.7437], ["B", 0.7782, 0.9103, 0.8056], ["O", 0.007, 0.105, 0.3696], ["O", 0.286, 0.1624, 0.816], ["O", 0.8464, 0.8718, 0.384], ["O", 0.3306, 0.3996, 0.2646], ["P", 0.6354, 0.5507, 0.3475], ["B", 0.604, 0.2691, 0.5147], ["O", 0.6386, 0.9841, 0.336], ["O", 0.3487, 0.7909, 0.2992], ["P", 0.0533, 0.0292, 0.4845], ["P", 0.3512, 0.7779, 0.7887], ["O", 0.9923, 0.6316, 0.2613], ["O", 0.1085, 0.4151, 0.581], ["O", 0.9415, 0.393, 0.3238], ["O", 0.9611, 0.012, 0.904], ["B", 0.5644, 0.4339, 0.67], ["O", 0.468, 0.4183, 0.7118], ["O", 0.9049, 0.1697, 0.3074], ["O", 0.1039, 0.073, 0.5985], ["O", 0.5654, 0.0186, 0.4107], ["O", 0.7843, 0.038, 0.406], ["O", 0.136, 0.9773, 0.4543], ["O", 0.3701, 0.1192, 0.5997], ["B", 0.014, 0.1634, 0.3266], ["P", 0.9049, 0.7959, 0.3569], ["O", 0.6363, 0.1109, 0.8066], ["B", 0.9174, 0.8147, 0.6585], ["O", 0.5142, 0.6698, 0.5895], ["O", 0.3685, 0.0158, 0.448], ["O", 0.067, 0.139, 0.824], ["P", 0.9534, 0.9857, 0.5805], ["O", 0.5132, 0.5626, 0.2198], ["P", 0.4935, 0.527, 0.7485], ["O", 0.786, 0.8835, 0.7568], ["O", 0.7713, 0.8211, 0.8414], ["O", 0.9901, 0.5667, 0.454], ["O", 0.4789, 0.295, 0.505], ["O", 0.461, 0.4639, 0.8015], ["O", 0.0368, 0.9259, 0.6807], ["O", 0.8465, 0.4496, 0.6423], ["B", 0.4935, 0.7329, 0.6286], ["O", 0.7213, 0.2072, 0.3035], ["O", 0.4434, 0.34, 0.877], ["O", 0.2986, 0.3918, 0.3513], ["O", 0.6435, 0.398, 0.8187], ["O", 0.7118, 0.2668, 0.7016], ["P", 0.5171, 0.624, 0.4336], ["O", 0.55, 0.5144, 0.3016], ["O", 0.1337, 0.0987, 0.7474], ["O", 0.429, 0.6369, 0.287], ["O", 0.1185, 0.4347, 0.3872], ["O", 0.5528, 0.5055, 0.5532], ["O", 0.0418, 0.2664, 0.8937], ["B", 0.389, 0.9079, 0.2726], ["O", 0.9478, 0.0273, 0.4517], ["B", 0.6222, 0.0689, 0.3058], ["O", 0.0668, 0.6189, 0.3637], ["O", 0.9576, 0.7077, 0.642], ["O", 0.3038, 0.6723, 0.8257], ["O", 0.1516, 0.1679, 0.505], ["O", 0.5797, 0.1906, 0.5576], ["B", 0.155, 0.1757, 0.6323], ["P", 0.2273, 0.9096, 0.4675], ["B", 0.3346, 0.6672, 0.2958], ["O", 0.5177, 0.501, 0.46], ["P", 0.0791, 0.5005, 0.3426], ["P", 0.2485, 0.4214, 0.3988], ["O", 0.6686, 0.0374, 0.7282], ["O", 0.9298, 0.7132, 0.4015], ["O", 0.5108, 0.0262, 0.2767], ["B", 0.3918, 0.2259, 0.628], ["B", 0.547, 0.5721, 0.5964], ["P", 0.7958, 0.43, 0.7], ["O", 0.9051, 0.491, 0.7353], ["B", 0.0941, 0.4719, 0.6225], ["O", 0.0646, 0.1953, 0.6587], ["O", 0.987, 0.9308, 0.5287], ["O", 0.6893, 0.4716, 0.6983], ["O", 0.5179, 0.3115, 0.6447], ["O", 0.6196, 0.5738, 0.8729], ["O", 0.6501, 0.4474, 0.3733], ["O", 0.5811, 0.5456, 0.6402], ["B", 0.0389, 0.3801, 0.5366], ["O", 0.2176, 0.3147, 0.4364], ["O", 0.7109, 0.104, 0.6398], ["B", 0.3369, 0.9684, 0.7512], ["O", 0.206, 0.8534, 0.5166], ["O", 0.078, 0.4115, 0.6671], ["O", 0.8995, 0.2131, 0.702], ["B", 0.7514, 0.7677, 0.7316], ["O", 0.4842, 0.9984, 0.6091], ["B", 0.2517, 0.3354, 0.3021], ["O", 0.1935, 0.5516, 0.3056], ["B", 0.1619, 0.1323, 0.7956], ["O", 0.3929, 0.6541, 0.6614], ["B", 0.0195, 0.2752, 0.6744], ["P", 0.0337, 0.6682, 0.4159], ["B", 0.454, 0.5292, 0.2673], ["B", 0.5872, 0.9864, 0.6258], ["O", 0.5663, 0.7493, 0.4599], ["O", 0.8829, 0.0595, 0.57], ["O", 0.321, 0.3933, 0.5174], ["O", 0.0267, 0.8525, 0.772], ["O", 0.2968, 0.9048, 0.2401], ["O", 0.2484, 0.9799, 0.7201], ["O", 0.7228, 0.3985, 0.5181], ["O", 0.8832, 0.8579, 0.6124], ["B", 0.48, 0.1055, 0.5873], ["O", 0.8193, 0.2264, 0.8594], ["P", 0.3295, 0.1858, 0.8723], ["O", 0.3173, 0.7273, 0.731], ["O", 0.7783, 0.6764, 0.3295], ["O", 0.9191, 0.3776, 0.5311], ["O", 0.3879, 0.5714, 0.7424], ["B", 0.7449, 0.1174, 0.8278], ["H", 0.0331, 0.7251, 0.2716], ["H", 0.3299, 0.9899, 0.2233], ["H", 0.5999, 0.6435, 0.2211], ["H", 0.8977, 0.596, 0.2679], ["H", 0.8181, 0.8729, 0.8709], ["H", 0.7865, 0.2895, 0.8566], ["H", 0.68, 0.664, 0.8567], ["H", 0.9538, 0.2581, 0.8809]]}, "structure_after_r2scan": {"lattice_angstrom": [[11.424, 0.0, 0.0], [-5.712, 9.894, 0.0], [0.0, 0.0, 27.093]], "sites_fractional": [["W", 0.2303, 0.6937, 0.0706], ["Se", 0.8974, 0.361, 0.0091], ["Se", 0.8964, 0.3608, 0.1324], ["W", 0.3969, 0.0272, 0.0704], ["Se", 0.0635, 0.6938, 0.0091], ["Se", 0.0638, 0.6937, 0.1325], ["W", 0.2306, 0.1937, 0.0709], ["Se", 0.8969, 0.8601, 0.0091], ["Se", 0.8959, 0.8596, 0.1323], ["W", 0.3962, 0.5269, 0.0704], ["Se", 0.0637, 0.1938, 0.0101], ["Se", 0.0635, 0.1937, 0.1326], ["W", 0.5637, 0.8619, 0.0695], ["Se", 0.2295, 0.5268, 0.0089], ["Se", 0.231, 0.5277, 0.1327], ["W", 0.563, 0.3603, 0.0705], ["Se", 0.2295, 0.0265, 0.0091], ["Se", 0.2306, 0.0271, 0.1323], ["W", 0.7301, 0.6935, 0.0702], ["Se", 0.3964, 0.3602, 0.0089], ["Se", 0.3966, 0.3604, 0.1321], ["W", 0.8964, 0.0267, 0.0708], ["Se", 0.5631, 0.6935, 0.0084], ["Se", 0.5637, 0.6964, 0.1306], ["W", 0.7302, 0.1941, 0.0705], ["Se", 0.3957, 0.8604, 0.0083], ["Se", 0.3978, 0.8608, 0.1318], ["W", 0.8966, 0.5274, 0.0707], ["Se", 0.5634, 0.1938, 0.0087], ["Se", 0.5634, 0.1939, 0.1321], ["W", 0.0632, 0.86, 0.0709], ["Se", 0.7299, 0.5266, 0.0087], ["Se", 0.7293, 0.5269, 0.1322], ["W", 0.0638, 0.3611, 0.0711], ["Se", 0.7313, 0.0285, 0.0084], ["Se", 0.7293, 0.0269, 0.132], ["O", 0.5022, 0.8985, 0.7905], ["O", 0.5086, 0.9519, 0.505], ["O", 0.8931, 0.5677, 0.5598], ["P", 0.5308, 0.4547, 0.8396], ["P", 0.048, 0.1529, 0.8847], ["O", 0.7898, 0.7461, 0.689], ["O", 0.0028, 0.8457, 0.3225], ["B", 0.8339, 0.4397, 0.5329], ["O", 0.192, 0.1754, 0.9023], ["B", 0.1707, 0.2936, 0.4915], ["O", 0.072, 0.5856, 0.6186], ["O", 0.2665, 0.246, 0.6429], ["O", 0.1641, 0.788, 0.4214], ["O", 0.3341, 0.5448, 0.4147], ["O", 0.1124, 0.2005, 0.2966], ["O", 0.3754, 0.11, 0.8914], ["B", 0.3613, 0.6703, 0.7045], ["P", 0.5154, 0.0365, 0.4639], ["P", 0.7241, 0.1486, 0.6896], ["P", 0.0791, 0.9422, 0.7343], ["O", 0.7923, 0.0458, 0.8118], ["O", 0.2702, 0.8681, 0.7895], ["O", 0.5891, 0.1915, 0.4688], ["B", 0.6557, 0.997, 0.3864], ["P", 0.9367, 0.5868, 0.6143], ["O", 0.0697, 0.3264, 0.4989], ["O", 0.5644, 0.6197, 0.382], ["B", 0.8371, 0.2359, 0.3103], ["B", 0.554, 0.0339, 0.769], ["O", 0.5697, 0.8697, 0.622], ["B", 0.88, 0.9945, 0.3998], ["O", 0.6154, 0.6537, 0.7485], ["P", 0.4467, 0.4122, 0.5104], ["O", 0.4518, 0.059, 0.7499], ["B", 0.7684, 0.9199, 0.8009], ["O", 0.9898, 0.0834, 0.3682], ["O", 0.2644, 0.1523, 0.8165], ["O", 0.8322, 0.8514, 0.3854], ["O", 0.3189, 0.3748, 0.2644], ["P", 0.6199, 0.5332, 0.3512], ["B", 0.5903, 0.2687, 0.512], ["O", 0.6239, 0.969, 0.3372], ["O", 0.3395, 0.769, 0.2982], ["P", 0.0427, 0.0164, 0.4847], ["P", 0.3495, 0.7885, 0.7882], ["O", 0.9979, 0.6111, 0.2651], ["O", 0.0903, 0.4052, 0.5804], ["O", 0.9224, 0.3786, 0.3221], ["O", 0.9359, 0.0239, 0.9016], ["B", 0.5426, 0.4299, 0.6715], ["O", 0.4546, 0.4125, 0.7157], ["O", 0.8931, 0.1586, 0.3075], ["O", 0.0875, 0.071, 0.5986], ["O", 0.5595, 0.0146, 0.4119], ["O", 0.7699, 0.017, 0.4067], ["O", 0.1272, 0.9639, 0.4561], ["O", 0.3513, 0.1222, 0.5978], ["B", 0.9982, 0.1439, 0.3253], ["P", 0.8887, 0.7765, 0.3559], ["O", 0.6465, 0.1377, 0.8003], ["B", 0.9034, 0.8132, 0.6584], ["O", 0.491, 0.6582, 0.5849], ["O", 0.3581, 0.0017, 0.4486], ["O", 0.0631, 0.1619, 0.8262], ["P", 0.9392, 0.9808, 0.5793], ["O", 0.5106, 0.5441, 0.2245], ["P", 0.474, 0.5304, 0.7467], ["O", 0.7734, 0.8854, 0.7523], ["O", 0.7545, 0.8328, 0.8383], ["O", 0.982, 0.5522, 0.4525], ["O", 0.4651, 0.2941, 0.4997], ["O", 0.435, 0.4791, 0.8006], ["O", 0.022, 0.923, 0.6811], ["O", 0.8288, 0.4487, 0.6386], ["B", 0.4777, 0.736, 0.6205], ["O", 0.7045, 0.1884, 0.3024], ["O", 0.4134, 0.3474, 0.8739], ["O", 0.2775, 0.3655, 0.3506], ["O", 0.6159, 0.4111, 0.8153], ["O", 0.6902, 0.2644, 0.6955], ["P", 0.4953, 0.6195, 0.431], ["O", 0.5285, 0.4803, 0.3073], ["O", 0.1006, 0.0871, 0.7509], ["O", 0.4151, 0.6101, 0.29], ["O", 0.0977, 0.4124, 0.3839], ["O", 0.5256, 0.4834, 0.557], ["O", 0.0502, 0.2846, 0.899], ["B", 0.3699, 0.887, 0.2739], ["O", 0.9378, 0.0112, 0.4511], ["B", 0.6047, 0.0508, 0.3057], ["O", 0.0608, 0.6062, 0.3624], ["O", 0.9474, 0.7077, 0.6393], ["O", 0.3051, 0.6733, 0.8208], ["O", 0.1388, 0.1564, 0.5047], ["O", 0.5618, 0.1941, 0.556], ["B", 0.1335, 0.1704, 0.6338], ["P", 0.217, 0.8936, 0.4674], ["B", 0.3222, 0.6442, 0.2952], ["O", 0.5068, 0.5115, 0.4639], ["P", 0.0626, 0.4838, 0.3393], ["P", 0.2278, 0.4009, 0.3964], ["O", 0.6337, 0.0315, 0.7218], ["O", 0.9192, 0.6956, 0.3998], ["O", 0.492, 0.006, 0.2776], ["B", 0.3707, 0.2237, 0.6288], ["B", 0.5202, 0.5604, 0.5968], ["P", 0.7769, 0.427, 0.6962], ["O", 0.8869, 0.4841, 0.7314], ["B", 0.0743, 0.4637, 0.6212], ["O", 0.0399, 0.1868, 0.6594], ["O", 0.9769, 0.9209, 0.5298], ["O", 0.6746, 0.4734, 0.6951], ["O", 0.4962, 0.3078, 0.6459], ["O", 0.592, 0.581, 0.8728], ["O", 0.6399, 0.4426, 0.3831], ["O", 0.5485, 0.5399, 0.6425], ["B", 0.0207, 0.3691, 0.536], ["O", 0.1968, 0.2986, 0.4359], ["O", 0.7015, 0.1039, 0.6353], ["B", 0.3202, 0.9738, 0.7553], ["O", 0.1961, 0.8341, 0.516], ["O", 0.0534, 0.4035, 0.666], ["O", 0.8746, 0.2068, 0.7018], ["B", 0.7355, 0.7667, 0.7292], ["O", 0.471, 0.0068, 0.6093], ["B", 0.2354, 0.3101, 0.3006], ["O", 0.1784, 0.5304, 0.3035], ["B", 0.1429, 0.133, 0.7978], ["O", 0.3777, 0.6734, 0.655], ["B", 0.9953, 0.2678, 0.6745], ["P", 0.0243, 0.653, 0.414], ["B", 0.4421, 0.5045, 0.2694], ["B", 0.5763, 0.9903, 0.6198], ["O", 0.5339, 0.7494, 0.4522], ["O", 0.8687, 0.0524, 0.5654], ["O", 0.3016, 0.3844, 0.516], ["O", 0.003, 0.8385, 0.771], ["O", 0.2702, 0.8835, 0.246], ["O", 0.2306, 0.9837, 0.724], ["O", 0.7102, 0.3976, 0.5155], ["O", 0.8677, 0.8566, 0.6127], ["B", 0.4631, 0.1102, 0.5864], ["O", 0.8403, 0.2513, 0.8491], ["P", 0.3172, 0.1874, 0.8722], ["O", 0.3301, 0.7534, 0.7288], ["O", 0.7594, 0.6574, 0.3303], ["O", 0.9031, 0.3717, 0.5307], ["O", 0.3706, 0.5722, 0.7321], ["B", 0.7559, 0.1406, 0.8201], ["H", 0.0366, 0.7076, 0.2699], ["H", 0.2955, 0.9685, 0.2301], ["H", 0.5784, 0.638, 0.2247], ["H", 0.935, 0.5906, 0.2385], ["H", 0.7993, 0.8866, 0.8679], ["H", 0.8104, 0.3168, 0.8483], ["H", 0.656, 0.67, 0.8572], ["H", 0.9721, 0.2864, 0.8827]]}, "definitions": "The barrier for holes is the channel's valence edge less the insulator's, and that for electrons is the insulator's conduction edge less the channel's. By our own rule, the glass's valence edge passes over one filled level for every 20 anions, which in oxides usually puts it 0.2 to 0.7 eV under the highest, and with nitrogen can put it further. Its conduction edge passes over up to as many empty levels that are spread over fewer than ten atoms.", "run_times": ["r²SCAN and HSE06 on the channel in our DFT code, 2 runs (3 to 12 atoms): 24 to 45 s each on 16 vCPUs (AMD EPYC, Intel Xeon).", "melt, quench and vibrations of the glass with PET-MAD, 6 runs (116 atoms): 2,556 to 2,947 s each on 4 vCPUs (AMD EPYC).", "r²SCAN relaxation of the glass in our DFT code, 6 runs (116 atoms): 564 to 1,702 s each on 16 vCPUs (AMD EPYC).", "levels of the glass in our DFT code, once with HSE06 and twice with dielectric-dependent PBE0, 6 runs (116 atoms): 204 to 500 s each on 16 vCPUs (AMD EPYC).", "melt and quench of the film with PET-MAD, 16 runs (157 atoms): 1,180 to 2,728 s each on 4 vCPUs (AMD EPYC, Intel Xeon).", "relaxation of the sheet on the film with PET-MAD and D3, 16 runs (193 atoms): 499 to 856 s each on 4 vCPUs (AMD EPYC).", "r²SCAN+rVV10 relaxation of the stack in our DFT code, 16 runs (193 atoms): 77 to 169 s each on 16 vCPUs (AMD EPYC, Intel Xeon)."]}